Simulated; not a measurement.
{"title": "The residual resistivity of Mo (bcc) with Cr on sites of Mo, 25.0 for each 100 of all its sites", "composition, at.%": {"Mo": 75.0, "Cr": 25.0}, "the perfect crystal": "Mo (bcc), Im-3m (229)", "series": ["The residual resistivity of Mo (bcc) with Cr on sites of Mo", "The residual resistivity of Mo (bcc) with defects, about 25 for each 100 of all the crystal's sites", "The residual resistivity of metals with Cr on sites of the host, about 25 for each 100 of all the crystal's sites"], "method": "The Kubo–Greenwood formula, summed by our own script on the levels and velocities of plane-wave PAW DFT in VASP 6.6.1, in PBEsol, r²SCAN and LDA, all on structures that PBEsol relaxed at 400 eV on 2×2×2 k-points. Each method has one self-consistent run on each cell, on 8 other inequivalent k-points, at 400 eV, with a Gaussian smearing of 0.1 eV and the PBE PAW datasets Cr_pv and Mo. The moments are collinear and began parallel, but were free to turn over, and no other magnetic order was tried. Each spin's resistivity is fitted alone, and the two are combined in parallel, as if no spin flipped. PBEsol comes first, since r²SCAN tends to overestimate metals' moments. Since weak moments are easily lost, each run's charge first settled without spin, and moments of 1.5 μB on each Cr then had 20 steps of plain mixing, before Pulay's. The atoms' relaxation lacked that care, and may have had smaller moments or none. The perfect crystal was run without spin. A periodic cell conducts perfectly by itself, so each one's conductivity, as a mean over directions, was summed with an added scattering rate η of 0.1 to 0.5 eV (a Lorentzian's half width), and fitted to 1/(ρ + aη) + cη. The result is the cells' mean ρ, and the extrapolation is our own. The atoms are at rest, so it leaves out phonons, as well as grain boundaries, surfaces, spin–orbit coupling and localisation beyond the cell.", "structures found by": "Three supercells of different shapes each had 200 Mo sites. In each, 50 random Mo atoms were replaced by Cr. Each cell was shaken and relaxed on the learned potential PET-MAD, and PBEsol then relaxed its atoms and its cell. The disorder is frozen in, and wasn't annealed. We didn't calculate whether the crystal would hold so much, or would hold it in this form, so a real film may instead have other defects, clusters or a second phase.", "our tests": "We compared about 680 of our results with about 3 defects for each 100 sites, in PBEsol, with the dilute limit by another method and program, which they needn't match exactly. In hosts with ample carriers, about 530 defects with no spin gave a median of 0.99 times that limit, with four fifths between 0.78 and 1.22 times, and all between 0.3 and 2.5. Another 70 weak scatterers, whose limit is under 5 µΩ·cm, gave 0.8 to 2.3 times, and 34 that were run with spin 0.2 to 1.9. In semimetals and other hosts with few carriers, 46 gave 0.1 to 3.3 times. That leaves out the cases that we call unresolved and ten whose guests lay in another place, and no larger amount was compared. The functionals share these errors, so their spread is no bound on them.", "lab check": "This method narrowly passed its lab check on crystals. r²SCAN (or PBEsol, for three with moments) was off by a factor of 1.32 on average, where our limit for passing is 1.35, against the measured residual resistivities of 21 crystals with 2 to 26% of vacancies or solutes. It gave 0.6 to 1.3 times the measured value, but 3.5 times for one nitride whose perfect crystal is unstable. It put in the right order all ten pairs that differ only in amount, and whose measured values differ by over 20%. None had interstitials or exchanged atoms, and none was of NiAl, TiN, Ru, Mo, Rh or Ir.", "doubts": ["Its moments began parallel, and its electrons' spins never flip. Unaligned moments or spin–orbit coupling could raise the value. r²SCAN tends to overestimate metals' moments.", "Some of these results are doubtful; see the notes after them."], "what failed in a cell": ["In r²SCAN: It passed its time limit."], "results": {"PBEsol": {"the residual resistivity, in µΩ·cm": 3.5, "the same from each cell alone, µΩ·cm": [3.3, 3.7], "the same from η of 0.2 to 0.6 eV, µΩ·cm": 4.2, "the same for each spin alone, along the starting moments and against them, as a mean over the cells with spin, µΩ·cm": [7.1, 7.0], "the same for the perfect crystal, which should give zero, µΩ·cm": 0.1, "states at the Fermi level, per eV and atom": 0.64, "the perfect crystal's states there": 0.57, "mean and largest size of an atom's moment, μB": [0.0, 0.03], "each cell's net moment and the sum of its atoms' moments' sizes, μB": [[0.0, 0.1], [0.0, 1.0]]}, "r²SCAN": {"the residual resistivity, in µΩ·cm": 6.3, "the same from each cell alone, µΩ·cm": [4.7, 7.8], "the same from η of 0.2 to 0.6 eV, µΩ·cm": 7.1, "the same for each spin alone, along the starting moments and against them, as a mean over the cells with spin, µΩ·cm": [15, 11], "the same for the perfect crystal, which should give zero, µΩ·cm": 0.1, "states at the Fermi level, per eV and atom": 0.57, "the perfect crystal's states there": 0.52, "mean and largest size of an atom's moment, μB": [0.15, 1.65], "each cell's net moment and the sum of its atoms' moments' sizes, μB": [[1.2, 18.8], [3.4, 39.5]]}, "LDA": {"the residual resistivity, in µΩ·cm": 3.5, "the same from each cell alone, µΩ·cm": [3.3, 3.8], "the same from η of 0.2 to 0.6 eV, µΩ·cm": 4.3, "the same for each spin alone, along the starting moments and against them, as a mean over the cells with spin, µΩ·cm": [7.1, 7.1], "the same for the perfect crystal, which should give zero, µΩ·cm": 0.1, "states at the Fermi level, per eV and atom": 0.65, "the perfect crystal's states there": 0.57, "mean and largest size of an atom's moment, μB": [0.0, 0.0], "each cell's net moment and the sum of its atoms' moments' sizes, μB": [[0.0, 0.0], [0.0, 0.0]]}}, "the methods' range, as % of their mean": 63, "the resistivity over the number of defects for each 100 of all the sites, µΩ·cm": {"PBEsol": 0.14, "r²SCAN": 0.25, "LDA": 0.14}, "each element's rough share of the states at the Fermi level within the atoms' spheres, in PBEsol, %": {"Mo": 62, "Cr": 38}, "the relaxed cells, in PBEsol": {"density, g/cm³": 9.88, "the perfect crystal's density, g/cm³": 10.5, "swelling over the perfect crystal with as many sites, % by volume (unsure by 0.5 points or more)": -6.2, "the largest principal strain of any cell against the perfect crystal, at equal volumes, % (unsure by up to 2 points)": 0.1, "rms move of the atoms from their sites, Å": 0.06, "shortest and typical distance from an atom of the first element to the nearest of the second, Å": {"Cr–Cr": [2.49, 2.57], "Cr–Mo": [2.53, 2.58], "Mo–Mo": [2.57, 2.62]}}, "the first cell": {"vectors, Å": [[-3.068, -6.116, -12.228], [3.064, -12.213, 6.106], [-13.765, -1.524, 4.573]], "atoms, Å": [["Cr", -10.65, -13.76, -4.55], ["Cr", -4.58, -7.65, -10.67], ["Cr", -9.15, -15.2, -3.06], ["Cr", -7.69, -13.74, -4.52], ["Cr", -3.05, -9.11, -9.17], ["Cr", -4.61, -13.72, -4.54], ["Cr", -15.34, -9.17, -6.09], ["Cr", -10.71, -7.61, -7.67], ["Cr", -13.75, -13.73, -1.53], ["Cr", -9.14, -12.29, -3.07], ["Cr", -6.09, -9.1, -6.11], ["Cr", -9.15, -15.25, -0.03], ["Cr", -7.66, -13.75, -1.58], ["Cr", -1.55, -7.64, -7.66], ["Cr", -4.56, -13.68, -1.54], ["Cr", -3.1, -12.19, -2.97], ["Cr", -3.04, -15.26, 0.01], ["Cr", -0.03, -15.32, 0.01], ["Cr", -12.25, -9.12, -3.04], ["Cr", -6.04, -6.08, -6.08], ["Cr", -4.57, -7.56, -4.63], ["Cr", -3.1, -6.1, -6.08], ["Cr", -9.15, -15.32, 3.07], ["Cr", -4.5, -10.74, -1.51], ["Cr", -3.09, -12.2, -0.06], ["Cr", -1.6, -10.71, -1.52], ["Cr", 0.0, -9.16, -3.04], ["Cr", -12.21, -6.1, -3.01], ["Cr", -10.77, -7.58, -1.53], ["Cr", -4.58, -4.62, -4.63], ["Cr", -3.09, -6.13, -3.14], ["Cr", -9.16, -15.28, 6.06], ["Cr", -4.55, -10.72, 1.45], ["Cr", -3.06, -9.27, -0.05], ["Cr", -4.61, -13.77, 4.57], ["Cr", -12.21, -12.24, 6.1], ["Cr", -12.21, -6.1, -0.08], ["Cr", -10.77, -4.59, -1.54], ["Cr", -12.23, -9.17, 3.0], ["Cr", -10.74, -7.64, 1.49], ["Cr", -6.13, -3.07, -3.1], ["Cr", -9.22, -9.17, 3.05], ["Cr", -10.67, -13.71, 7.59], ["Cr", -9.2, -12.27, 6.13], ["Cr", -1.53, -10.7, 4.56], ["Cr", -9.21, -3.05, -0.04], ["Cr", -9.17, -9.2, 6.09], ["Cr", -9.18, -12.22, 9.11], ["Cr", -7.67, -1.52, 1.5], ["Cr", -4.6, -1.51, 1.52], ["Mo", -9.18, -18.32, -3.07], ["Mo", -7.68, -16.78, -4.58], ["Mo", -6.12, -15.26, -6.09], ["Mo", -6.14, -18.34, -3.08], ["Mo", -4.61, -16.79, -4.6], ["Mo", -3.08, -15.27, -6.11], ["Mo", -1.5, -13.74, -7.63], ["Mo", -1.53, -16.81, -4.57], ["Mo", -13.72, -13.77, -4.61], ["Mo", -12.23, -12.26, -6.11], ["Mo", -13.75, -16.8, -1.56], ["Mo", -12.19, -15.26, -3.1], ["Mo", -9.18, -12.25, -6.05], ["Mo", -7.64, -10.66, -7.63], ["Mo", -6.1, -9.12, -9.18], ["Mo", -12.23, -18.34, -0.02], ["Mo", -10.68, -16.77, -1.56], ["Mo", -6.12, -12.22, -6.06], ["Mo", -4.58, -10.64, -7.63], ["Mo", -7.67, -16.74, -1.53], ["Mo", -6.15, -15.2, -3.06], ["Mo", -3.06, -12.21, -6.06], ["Mo", -1.52, -10.66, -7.63], ["Mo", -4.56, -16.75, -1.51], ["Mo", -3.1, -15.2, -3.02], ["Mo", -1.56, -13.71, -4.56], ["Mo", -0.01, -15.27, -3.02], ["Mo", -13.79, -7.63, -7.66], ["Mo", -13.81, -10.64, -4.57], ["Mo", -12.26, -9.15, -6.11], ["Mo", -12.21, -12.22, -3.06], ["Mo", -10.71, -10.71, -4.56], ["Mo", -9.18, -9.14, -6.13], ["Mo", -7.62, -7.61, -7.64], ["Mo", -6.12, -6.11, -9.16], ["Mo", -12.23, -15.25, -0.03], ["Mo", -10.64, -13.75, -1.58], ["Mo", -7.64, -10.71, -4.57], ["Mo", -4.57, -7.61, -7.6], ["Mo", -3.05, -6.17, -9.15], ["Mo", -10.66, -16.79, 1.54], ["Mo", -6.09, -12.26, -3.04], ["Mo", -4.58, -10.68, -4.55], ["Mo", -3.07, -9.1, -6.12], ["Mo", -7.67, -16.78, 1.56], ["Mo", -6.1, -15.23, -0.04], ["Mo", -1.52, -10.68, -4.54], ["Mo", -1.6, -13.72, -1.5], ["Mo", -0.05, -12.18, -3.04], ["Mo", -13.77, -7.66, -4.56], ["Mo", -12.22, -6.09, -6.1], ["Mo", -13.77, -10.65, -1.55], ["Mo", -10.74, -7.63, -4.55], ["Mo", -9.16, -6.1, -6.13], ["Mo", -12.26, -12.2, -0.01], ["Mo", -10.71, -10.66, -1.55], ["Mo", -9.21, -9.17, -3.05], ["Mo", -7.59, -7.62, -4.63], ["Mo", -4.59, -4.57, -7.54], ["Mo", -12.24, -15.29, 3.07], ["Mo", -10.69, -13.76, 1.52], ["Mo", -9.15, -12.25, -0.05], ["Mo", -7.62, -10.73, -1.55], ["Mo", -6.08, -9.17, -3.09], ["Mo", -7.66, -13.78, 1.49], ["Mo", -6.04, -12.22, -0.05], ["Mo", -3.04, -9.19, -3.03], ["Mo", -1.57, -7.61, -4.6], ["Mo", -6.12, -15.27, 3.08], ["Mo", -4.54, -13.74, 1.48], ["Mo", -1.56, -13.82, 1.48], ["Mo", -0.03, -12.23, -0.01], ["Mo", 1.55, -13.74, 1.52], ["Mo", -15.31, -6.14, -3.03], ["Mo", -13.74, -7.63, -1.57], ["Mo", -12.23, -9.11, -0.01], ["Mo", -9.22, -6.1, -3.04], ["Mo", -7.57, -4.55, -4.61], ["Mo", -12.28, -12.19, 3.05], ["Mo", -10.73, -10.64, 1.55], ["Mo", -9.21, -9.14, 0.01], ["Mo", -7.67, -7.63, -1.55], ["Mo", -6.07, -6.09, -3.14], ["Mo", -10.68, -13.76, 4.63], ["Mo", -9.18, -12.24, 3.07], ["Mo", -7.64, -10.7, 1.52], ["Mo", -6.06, -9.22, -0.02], ["Mo", -4.55, -7.67, -1.58], ["Mo", -1.59, -4.6, -4.62], ["Mo", -7.66, -13.82, 4.6], ["Mo", -6.09, -12.24, 3.04], ["Mo", -1.52, -7.69, -1.57], ["Mo", -3.07, -12.24, 3.02], ["Mo", -1.56, -10.73, 1.47], ["Mo", -0.01, -9.2, -0.04], ["Mo", -1.57, -13.75, 4.56], ["Mo", 0.01, -12.21, 3.03], ["Mo", -13.7, -4.59, -1.54], ["Mo", -13.75, -7.65, 1.49], ["Mo", -9.27, -6.1, -0.04], ["Mo", -7.69, -4.53, -1.55], ["Mo", -10.7, -10.7, 4.58], ["Mo", -7.7, -7.65, 1.53], ["Mo", -6.14, -6.11, -0.03], ["Mo", -4.61, -4.59, -1.61], ["Mo", -3.1, -3.1, -3.11], ["Mo", -7.7, -10.71, 4.6], ["Mo", -6.13, -9.2, 3.04], ["Mo", -4.58, -7.69, 1.49], ["Mo", -3.06, -6.14, -0.05], ["Mo", -1.55, -4.61, -1.57], ["Mo", -7.69, -13.74, 7.58], ["Mo", -6.12, -12.27, 6.1], ["Mo", -4.58, -10.73, 4.56], ["Mo", -3.06, -9.22, 3.02], ["Mo", -1.53, -7.67, 1.49], ["Mo", 0.02, -6.13, -0.04], ["Mo", -3.07, -12.24, 6.1], ["Mo", 0.01, -9.2, 3.04], ["Mo", -0.01, -12.22, 6.12], ["Mo", 1.56, -10.71, 4.54], ["Mo", -13.75, -4.57, 1.47], ["Mo", -12.23, -6.14, 2.98], ["Mo", -10.74, -4.57, 1.42], ["Mo", -12.21, -9.19, 6.07], ["Mo", -10.7, -7.7, 4.52], ["Mo", -9.21, -6.14, 3.01], ["Mo", -7.69, -4.54, 1.49], ["Mo", -6.18, -3.0, -0.03], ["Mo", -10.66, -10.76, 7.59], ["Mo", -7.68, -7.68, 4.61], ["Mo", -6.13, -6.11, 3.06], ["Mo", -4.6, -4.56, 1.51], ["Mo", -3.08, -3.03, 0.01], ["Mo", -1.53, -1.52, -1.53], ["Mo", -7.67, -10.69, 7.63], ["Mo", -6.14, -9.15, 6.17], ["Mo", -4.59, -7.64, 4.62], ["Mo", -3.05, -6.11, 3.05], ["Mo", -1.51, -4.54, 1.53], ["Mo", 0.0, -3.02, 0.04], ["Mo", -1.53, -7.65, 4.61], ["Mo", 0.02, -6.09, 3.06], ["Mo", -12.25, -3.02, 3.01], ["Mo", -12.24, -6.07, 6.11], ["Mo", -10.73, -4.57, 4.57], ["Mo", -9.17, -3.01, 3.01], ["Mo", -7.65, -4.56, 4.58], ["Mo", -6.13, -2.99, 3.02], ["Mo", -13.75, -1.53, 4.57]]}, "notes_on_the_results": {"doubts": ["In r²SCAN the cells differ so much that the value is over 15% unsure.", "The methods differ by over 30%.", "It rests on only 2 of the three cells."]}, "run_times": ["relaxations with the learned potential PET-MAD, and not DFT, 4 runs (200 atoms): 18 to 41 s each on 4 vCPUs (AMD EPYC, Intel Xeon).", "PBEsol test for moments, in VASP, 3 runs (200 atoms): 2,446 to 4,860 s each on 32 vCPUs (AMD EPYC, Intel Xeon).", "PBEsol relaxation, in VASP, 5 runs (200 atoms): 509 to 4,634 s each on 32 vCPUs (AMD EPYC).", "r²SCAN single point with optical matrix elements, in VASP, 5 runs (200 atoms): 2,181 to 32,787 s each on 32 vCPUs (AMD EPYC, Intel Xeon).", "PBEsol single point with optical matrix elements, in VASP, 6 runs (200 atoms): 1,168 to 12,693 s each on 32 vCPUs (AMD EPYC, Intel Xeon).", "LDA single point with optical matrix elements, in VASP, 6 runs (200 atoms): 1,130 to 12,965 s each on 32 vCPUs (AMD EPYC, Intel Xeon).", "single point with optical matrix elements, in VASP, with no result as it passed its time limit: 36,004 s on 32 vCPUs (Intel Xeon)."]}